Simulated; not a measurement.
{"formula": "ScTaSbO6", "space_group": "P4_2nm", "property": "phonon spectrum", "method": {"name": "harmonic phonons by finite displacements in r²SCAN", "program": "Our DFT code for the forces and phonopy 4.13 for the dynamical matrices, with our own scripts for the force constants, their interpolation and the sums", "known_error": "In our tests of r²SCAN, 11 of 136 crystals with a measured structure had an imaginary mode, and in 7 crystals whose lowest mode was at 20i to 73i cm⁻¹, VASP's lay within 9 cm⁻¹ of it. Those tests had phonopy's usual interpolation, and not this one, which hasn't been tested against measurement. It's least sure for the softest sound waves, which it can make too stiff or too soft, above all in layers, chains or molecules."}, "notes": ["The force constants are from frozen waves at 6 distinct wavevectors, on a superlattice that is at least 9 Å across.", "The electrons are smeared by 0.15 eV, which weakens any anomaly that comes from the Fermi surface.", "The zone's boundary is listed only where a wave doubles the cell.", "In a metal an imaginary mode can depend on the functional: in our test on a compound without moments, one of about 70i cm⁻¹ in r²SCAN was a real 75 in PBEsol.", "The k-points can move a metal's low modes far: in our tests a denser mesh raised one by half in one metal, and made a large imaginary one real in another.", "A negative frequency is an imaginary one.", "The values leave out spin–orbit coupling."], "caution": "Some of these results are doubtful; see the notes after them.", "structure": {"cell": {"a": 4.777, "c": 9.59}, "sites": [["Sc", "2a", 0, 0, 0], ["Ta", "2a", 0, 0, 0.3326], ["Sb", "2a", 0, 0, 0.6673], ["O", "4c", 0.193, 0.193, 0.1708], ["O", "4c", 0.1906, 0.1906, 0.4894], ["O", "4c", 0.2031, 0.2031, 0.8297]], "relaxed_in": "r²SCAN", "starting_structure": "a calculated one from the Alexandria database"}, "values": {"has_imaginary_modes": true, "most_imaginary_frequency_cm-1": -548, "most_imaginary_at": "R", "highest_frequency_cm-1": 766, "optical_frequencies_at_gamma_cm-1": [-515, 83, 83, 128, 131, 131, 131, 200, 200, 201, 219, 226, 226, 231, 239, 239, 247, 263, 263, 275, 275, 285, 295, 295, 311, 319, 331, 339, 339, 368, 397, 418, 418, 428, 432, 432, 451, 451, 455, 489, 489, 515, 555, 555, 565, 586, 593, 612, 618, 747, 766], "frequencies_at_zone_boundary_cm-1": {"R": [-548, -548, 100, 100, 117, 117, 133, 133, 148, 148, 161, 161, 189, 189, 198, 198, 228, 228, 244, 244, 249, 249, 275, 275, 286, 286, 308, 308, 321, 321, 357, 357, 372, 372, 411, 411, 418, 418, 469, 469, 475, 475, 507, 507, 534, 534, 542, 542, 591, 591, 667, 667, 740, 740], "X": [-539, -539, 93, 93, 127, 127, 132, 132, 141, 141, 143, 143, 185, 185, 213, 213, 236, 236, 240, 240, 260, 260, 276, 276, 288, 288, 307, 307, 324, 324, 361, 361, 374, 374, 381, 381, 424, 424, 463, 463, 486, 486, 510, 510, 530, 530, 543, 543, 591, 591, 667, 667, 739, 739], "A": [-385, -237, 74, 74, 81, 81, 110, 110, 150, 152, 182, 182, 198, 200, 200, 210, 216, 216, 237, 239, 248, 248, 257, 261, 302, 305, 336, 337, 341, 341, 349, 349, 375, 375, 394, 397, 410, 410, 450, 450, 458, 466, 470, 470, 486, 486, 521, 533, 563, 563, 678, 689, 739, 757], "Z": [-306, -306, 58, 58, 61, 61, 133, 133, 135, 135, 153, 153, 183, 183, 206, 206, 224, 224, 248, 248, 265, 265, 270, 270, 273, 273, 296, 296, 335, 335, 349, 349, 386, 386, 406, 406, 439, 439, 453, 453, 454, 454, 484, 484, 550, 550, 556, 556, 588, 588, 616, 616, 757, 757], "M": [-294, -294, 68, 68, 88, 88, 104, 104, 116, 116, 161, 161, 208, 208, 223, 223, 238, 238, 250, 250, 259, 259, 286, 286, 299, 299, 303, 303, 324, 324, 341, 341, 374, 374, 375, 375, 434, 434, 445, 445, 457, 457, 467, 467, 497, 497, 526, 526, 562, 562, 683, 683, 749, 749]}, "dispersion_cm-1": {"(ζ, 0, 0)": {"ζ = 0": [-515, 0, 0, 0, 83, 83, 128, 131, 131, 131, 200, 200, 201, 219, 226, 226, 231, 239, 239, 247, 263, 263, 275, 275, 285, 295, 295, 311, 319, 331, 339, 339, 368, 397, 418, 418, 428, 432, 432, 451, 451, 455, 489, 489, 515, 555, 555, 565, 586, 593, 612, 618, 747, 766], "ζ = 1/4*": [-526, -311, 62, 86, 91, 98, 103, 121, 125, 137, 157, 175, 180, 200, 208, 215, 224, 238, 244, 252, 259, 269, 276, 281, 282, 295, 299, 308, 315, 332, 333, 340, 353, 371, 391, 413, 428, 430, 442, 455, 464, 481, 500, 514, 517, 540, 558, 564, 598, 603, 619, 625, 745, 760], "ζ = 5/12*": [-550, -499, 87, 94, 119, 125, 126, 130, 131, 144, 151, 152, 177, 193, 199, 222, 231, 237, 239, 248, 259, 264, 271, 280, 286, 292, 302, 313, 314, 330, 350, 361, 366, 373, 381, 394, 424, 426, 460, 465, 475, 490, 506, 512, 525, 537, 542, 549, 592, 595, 657, 662, 738, 746], "ζ = 1/2": [-539, -539, 93, 93, 127, 127, 132, 132, 141, 141, 143, 143, 185, 185, 213, 213, 236, 236, 240, 240, 260, 260, 276, 276, 288, 288, 307, 307, 324, 324, 361, 361, 374, 374, 381, 381, 424, 424, 463, 463, 486, 486, 510, 510, 530, 530, 543, 543, 591, 591, 667, 667, 739, 739]}, "(ζ, ζ, 0)": {"ζ = 0": [-515, 0, 0, 0, 83, 83, 128, 131, 131, 131, 200, 200, 201, 219, 226, 226, 231, 239, 239, 247, 263, 263, 275, 275, 285, 295, 295, 311, 319, 331, 339, 339, 368, 397, 418, 418, 428, 432, 432, 451, 451, 455, 489, 489, 515, 555, 555, 565, 586, 593, 612, 618, 747, 766], "ζ = 1/4*": [-495, -321, 43, 77, 84, 107, 113, 128, 134, 146, 148, 159, 185, 191, 216, 218, 229, 237, 251, 254, 258, 260, 265, 280, 286, 294, 304, 311, 328, 332, 341, 348, 351, 356, 375, 403, 415, 422, 443, 459, 462, 483, 496, 501, 514, 537, 549, 560, 567, 593, 642, 656, 742, 758], "ζ = 1/2": [-294, -294, 68, 68, 88, 88, 104, 104, 116, 116, 161, 161, 208, 208, 223, 223, 238, 238, 250, 250, 259, 259, 286, 286, 299, 299, 303, 303, 324, 324, 341, 341, 374, 374, 375, 375, 434, 434, 445, 445, 457, 457, 467, 467, 497, 497, 526, 526, 562, 562, 683, 683, 749, 749]}, "(0, 0, ζ)": {"ζ = 0": [-515, 0, 0, 0, 83, 83, 128, 131, 131, 131, 200, 200, 201, 219, 226, 226, 231, 239, 239, 247, 263, 263, 275, 275, 285, 295, 295, 311, 319, 331, 339, 339, 368, 397, 418, 418, 428, 432, 432, 451, 451, 455, 489, 489, 515, 555, 555, 565, 586, 593, 612, 618, 747, 766], "ζ = 1/4*": [-457, 33, 33, 43, 77, 77, 132, 132, 137, 140, 152, 178, 191, 191, 213, 225, 225, 238, 243, 244, 244, 264, 264, 273, 273, 295, 295, 299, 327, 334, 343, 343, 375, 394, 412, 412, 436, 436, 436, 452, 452, 461, 487, 487, 529, 555, 555, 563, 585, 592, 613, 618, 751, 763], "ζ = 1/2": [-306, -306, 58, 58, 61, 61, 133, 133, 135, 135, 153, 153, 183, 183, 206, 206, 224, 224, 248, 248, 265, 265, 270, 270, 273, 273, 296, 296, 335, 335, 349, 349, 386, 386, 406, 406, 439, 439, 453, 453, 454, 454, 484, 484, 550, 550, 556, 556, 588, 588, 616, 616, 757, 757]}}, "density_of_states": {"bin_width_cm-1": 40, "percent_of_modes": [0, 2, 7, 7, 7, 7, 11, 7, 7, 6, 5, 7, 6, 5, 4, 2, 2, 0, 3, 0], "percent_imaginary": 3.7}, "mean_frequency_cm-1": null, "zero_point_energy_meV_per_atom": null, "vibrational_entropy_J_per_K_mol_atoms": null, "isochoric_heat_capacity_J_per_K_mol_atoms": null}, "ground_state": {"method": "r²SCAN", "program": "our DFT code", "energy_above_hull_meV_per_atom": 125, "magnetic_order": "none"}, "notes_on_the_results": {"notes": ["For the interpolation, each force constant is shared among its pair's periodic images, with weights that fall as the seventh power of their distance, and the shares are then adjusted to meet Born and Huang's conditions of rotational invariance and zero stress. That leaves the modes at the superlattice's own wavevectors as they were calculated.", "The imaginary modes weren't calculated again with more k-points, although too few can make one where the bands are steep.", "There are imaginary modes at 6 of the 6 wavevectors that were calculated. The lowest calculated mode is 548i cm⁻¹ at R. It has 96% of its kinetic energy on O. O moves furthest. So the crystal, as calculated, would distort at 0 K.", "The sums over the modes don't count as values, since they need every mode to be real. With every imaginary mode, which is 3.7% of all, taken as a real one of the same size, the sums over the zone give a mean frequency of 347 cm⁻¹, a zero-point energy of 64.5 meV per atom, and at 298 K an entropy of 19.0 and a heat capacity of 19.4 J/(K·mol of atoms). The lowest gap in the spectrum runs from 689 to 737 cm⁻¹.", "It's calculated as a metal, without LO–TO splitting, so if the real crystal has a gap, the top of each band of modes may be too low.", "The dispersion's lines are in the reciprocal axes of the conventional cell, and run from Γ up to the wave that doubles the primitive cell. A point with * is interpolated, which is least sure for the lowest branches, and can make a real mode imaginary, or an imaginary one real. On a superlattice under 10 Å across, a low mode with * can be off by half or more, as one was in our test of HfVGe. A mode with * that lies below the lowest calculated one may be the interpolation's own error.", "The remaining notes are on the crystal's structure and ground state.", "By the formula's charges, its Sb has a partly filled s shell, so in the real crystal those ions may split into two valences and open a gap. In our tests BaBiO₃, SrBiO₃ and BiO₂ were metals with one Bi site, but had gaps in lower forms with two."]}, "run_times": {"this_property": ["Our DFT code, r²SCAN single point (18 atoms, 256 k-points): 45 s on 4 vCPUs (Intel Xeon).", "Our DFT code, r²SCAN single point, 73 runs: from 14 s (18 atoms, 256 k-points) to 1.9 min (36 atoms, 128 k-points) on 16 vCPUs, summing to 80 min.", "phonopy, phonon spectrum and thermal properties from given force constants (18 atoms): 2 s on 4 vCPUs (AMD EPYC).", "phonopy, phonon spectrum and thermal properties from given force constants (18 atoms): 4 s on 1 vCPU (Intel Xeon).", "phonopy, phonon density of states from given force constants (18 atoms): 1 s on 1 vCPU (Intel Xeon).", "phonopy, phonon dispersion from given force constants (18 atoms): 1 s on 1 vCPU (Intel Xeon).", "Together these used 21 vCPU-hours."]}}